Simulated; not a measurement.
{"material": "Ccce AuSn₄(010) on Im-3m Ta(100)", "family": "joints between two conductors", "design": {"substrate": "Ta", "film": "AuSn4", "fit": 1}, "method": "One abrupt interface between two stoichiometric slabs in vacuum, at 0 K, with the film strained to the substrate. Indices are on the axes of each space group's standard setting. Each crystal was relaxed beforehand in r²SCAN+rVV10 in VASP. The learned potential PET-MAD ranked its faces and endings, and with D3 chose the arrangement, and but for magnetic metals and some other magnets set the film's thinning and inner displacements and each slab's far face, which DFT holds as they are. r²SCAN+rVV10 in our DFT code (PAW, 480 eV, dipole correction) relaxed up to 6 Å on each side of the interface, and the same atoms of each slab alone, for up to three pairs of endings. The values are those of the pair with the highest work of separation less the cost of its two cuts, which is the potential's less what the bare slabs gain in DFT.", "check_against_measurements": {"summary": "The works were compared with published values for 30 pairs. The 6 pairs of solid elements, whose values rest on estimated surface energies, were 0.27 J/m² off (root mean square), but the 24 of a metal on a carbide, nitride or boride, mostly measured as liquid drops and then raised by 28% (the median by which the solid metals' calculated surface energies exceed their liquids' measured surface tensions), were 1.3 J/m² too high on average, and their differences hardly beat predicting none (1.15 against 1.26 J/m²). The work functions of 41 faces, nearly all of elements, were 0.31 eV off, and 0.11 eV too low on average. Works between other compounds, and the distance, are unchecked. About a fifth of the library was added after this comparison: most of its magnets, ordered alloys and semimetals, every crystal of over 24 atoms, and those with Pr, Nd or a noble gas.", "properties": {"work of separation": {"bar": "missed, with an error in a change of 1.18 J/m², against a bar of 0.45 and 1.44 for predicting no change", "least_change_taken_as_resolved": "1.45 J/m²"}, "contact potential": {"bar": "missed, with an error in a change of 0.41 eV, against a bar of 0.30 and 0.82 for predicting no change", "least_change_taken_as_resolved": "0.45 eV"}}}, "warnings": ["Nothing tests how far the two crystals would react in time, or whether this interface could be grown. Other faces, endings or oxygen contents can give very different values."], "caution": "Some of these results are doubtful; see the notes after them.", "substrate": {"formula": "Ta", "space_group": "Im-3m", "lattice_lengths_A": [3.294, 3.294, 3.294], "face": "(100)", "cells_in_the_ending": 1, "outer_planes_before_relaxing": "Ta, Ta at 1.6 Å", "bare_work_function_eV": 3.95}, "film": {"formula": "AuSn4", "space_group": "Ccce", "lattice_lengths_A": [6.533, 11.803, 6.516], "face": "(010)", "cells_in_the_ending": 1, "outer_planes_before_relaxing": "Au, Sn₄ at 1.5 Å (the cut goes through a plane of Au₂, and leaves it partly filled, with Au)", "on_the_relaxed_bare_face": "each element's outermost atom lies at a depth of 0.0 Å for Au and 0.3 Å for Sn", "note": "The lattice lengths are the unstrained crystal's, and the bare levels the strained film's.", "bare_work_function_eV": 4.39}, "fit": "1 cell of AuSn₄(010) on 4 of Ta(100), with [100] along [001], in 43.4 Å² and 48 atoms; the film is strained by +1.1% and +0.9% in the plane and −0.9% along its normal", "values": {"work_of_separation_J_per_m2": 2.92, "shortest_distance_across_A": 2.73, "contact_potential_eV": 0.44}, "standard_errors": {}, "definitions": {"work_of_separation_J_per_m2": "The energy to part the interface into two relaxed slabs, with the film still strained.", "shortest_distance_across_A": "The shortest distance between an atom of the substrate and one of the film.", "contact_potential_eV": "The film's work function less the substrate's, on the bare faces that join."}, "search": ["the learned potential PET-MAD, with D3's dispersion, relaxed 32 placings, and has a work of separation of 3.22 J/m² for this one", "AuSn₄ ends, before relaxing and in one cell of its face, in Au, Sn₄ at 1.5 Å (the cut goes through a plane of Au₂, and leaves it partly filled, with Au)"], "other_endings": [], "bonding": "shortest distance across 2.73 Å (Au–Ta, the film's atom first); contacts within 1.17 times their covalent radii and 0.7 Å of both atoms' shortest: Au–Ta 11.5 per nm² at 2.73–3.22 Å, Sn–Ta 36.9 per nm² at 2.89–3.39 Å", "structure": {"cell_A": [[6.588, 0.0, 0.0], [0.0, 6.588, 0.0], [0.0, 0.0, 34.56]], "symbols": "Ta Ta Ta Ta Ta Ta Ta Ta Ta Ta Ta Ta Ta Ta Ta Ta Ta Ta Ta Ta Ta Ta Ta Ta Ta Ta Ta Ta Au Sn Sn Sn Sn Sn Sn Sn Sn Au Au Sn Sn Sn Sn Sn Sn Sn Sn Au", "substrate_atoms": 28, "positions_from_the_learned_potential_A": [[6.58, 6.59, 6.87], [1.64, 1.64, 8.31], [6.59, 6.59, 9.98], [1.65, 1.65, 11.65], [0.0, 0.0, 13.28], [1.68, 1.67, 14.96], [6.54, 0.04, 16.31], [6.58, 3.29, 6.87], [1.64, 4.94, 8.31], [6.59, 3.29, 9.98], [1.65, 4.94, 11.65], [0.0, 3.3, 13.29], [1.66, 4.93, 14.92], [0.02, 3.27, 16.51], [3.29, 6.59, 6.87], [4.94, 1.64, 8.31], [3.29, 6.59, 9.98], [4.94, 1.65, 11.65], [3.29, 0.0, 13.29], [4.9, 1.69, 14.97], [3.35, 6.57, 16.51], [3.29, 3.29, 6.87], [4.94, 4.94, 8.31], [3.29, 3.29, 9.98], [4.94, 4.94, 11.65], [3.29, 3.3, 13.3], [4.92, 4.91, 14.95], [3.27, 3.34, 16.7], [3.45, 0.19, 27.69], [1.58, 2.03, 27.31], [5.32, 4.94, 27.32], [5.29, 2.06, 27.36], [1.6, 4.9, 27.36], [2.37, 1.27, 24.51], [4.53, 5.7, 24.52], [5.66, 2.41, 24.47], [1.23, 4.57, 24.47], [0.15, 0.19, 22.99], [3.44, 3.49, 22.97], [4.53, 1.34, 21.26], [1.95, 6.47, 20.78], [0.86, 2.71, 21.75], [5.38, 4.87, 21.36], [5.01, 1.61, 18.32], [1.56, 1.5, 18.24], [2.9, 3.71, 19.85], [5.14, 5.02, 18.27], [1.43, 5.17, 18.07]], "relaxed_positions_A": [[6.58, 6.59, 6.87], [1.64, 1.64, 8.31], [6.59, 6.59, 9.98], [1.65, 1.65, 11.65], [0.0, 0.01, 13.31], [1.68, 1.66, 14.96], [6.53, 0.04, 16.32], [6.58, 3.29, 6.87], [1.64, 4.94, 8.31], [6.59, 3.29, 9.98], [1.65, 4.94, 11.65], [0.01, 3.29, 13.31], [1.66, 4.94, 14.93], [0.03, 3.29, 16.53], [3.29, 6.59, 6.87], [4.94, 1.64, 8.31], [3.29, 6.59, 9.98], [4.94, 1.65, 11.65], [3.29, 0.0, 13.31], [4.91, 1.69, 14.94], [3.35, 6.56, 16.51], [3.29, 3.29, 6.87], [4.94, 4.94, 8.31], [3.29, 3.29, 9.98], [4.94, 4.94, 11.65], [3.29, 3.29, 13.31], [4.93, 4.91, 14.95], [3.26, 3.36, 16.71], [3.39, 0.16, 27.72], [1.52, 1.99, 27.34], [5.26, 4.9, 27.35], [5.24, 2.03, 27.39], [1.54, 4.87, 27.39], [2.31, 1.24, 24.54], [4.47, 5.66, 24.55], [5.6, 2.38, 24.5], [1.17, 4.53, 24.5], [0.09, 0.16, 23.02], [3.39, 3.45, 23.01], [4.47, 1.32, 21.28], [1.92, 6.46, 20.83], [0.82, 2.66, 21.81], [5.33, 4.83, 21.43], [4.99, 1.62, 18.32], [1.58, 1.49, 18.23], [2.82, 3.7, 19.89], [5.15, 5.0, 18.33], [1.41, 5.2, 18.13]], "largest_force_eV_per_A": 0.027}, "notes_on_the_results": {"warnings": ["The joined cell has rearranged, moving an atom of Sn in AuSn₄ by 2.5 Å, and another search could end elsewhere.", "In the joined cell, through much of the slab of AuSn₄, some distances between neighbours have changed by about 0.6 Å beyond any strain, so it may no longer have the structure that is named."]}, "run_times": ["structure search with the learned potential PET-MAD and D3 (48 atoms): 125 s on 16 vCPUs (AMD EPYC).", "r²SCAN+rVV10 relaxation of a slab in our DFT code, 3 runs (20 to 48 atoms): 51 to 208 s each on 16 vCPUs (Intel Xeon).", "r²SCAN+rVV10 single point of a slab in our DFT code, 3 runs (20 to 48 atoms): 15 to 112 s each on 16 vCPUs (AMD EPYC, Intel Xeon)."]}